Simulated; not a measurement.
{"step": "chd* → cyclo[CH2CHCHCHCHCH]* + H*", "abbreviations": {"chd": "1,3-cyclohexadiene, C6H8"}, "face": "Rh(211)", "about": "Part of a network of reactions for the thermal atomic layer deposition of Rh on itself. The slab was cut from the crystal at rev-vdW-DF2's lattice (a = 3.811 Å), and is 8.4 Å thick, with its lowest 50% of atoms held. It has (111) terraces three atoms wide, between (100) steps. In rev-vdW-DF2's tests of this slab with Cl, CO and an adatom, a finer k-mesh than the energies' moved an energy of adsorption by up to 0.02 eV (1.3%), a wider cell (where the site was the same) by 0.006 eV (0.4%), and more held layers by 0.03 eV (1.7%), where the percentages are of those energies' mean size. The clean slab has no moment in rev-vdW-DF2, but r²SCAN+rVV10 has a magnetic state that is 2 meV an atom lower, which isn't used.", "method": "Plane-wave PAW DFT in our DFT code. rev-vdW-DF2 made the structures and vibrations, from starts that learned potentials proposed, and r²SCAN+rVV10, optB88-vdW and RPBE are single points on those structures. optB88-vdW is close kin to rev-vdW-DF2, so their agreement shows little, and RPBE has no dispersion, so it binds large fragments too weakly. A star marks what is adsorbed. Each fragment is alone in its cell on a clean face, where a film that grows is crowded and rough. Energies are electronic, with no zero-point energy unless they say so. The slab is Rh72, with its lowest 36 atoms held, in a cell of 1.07 nm² by 25 Å, with a dipole correction. Its k-mesh is 2×2 shifted for structures and 3×3 for energies, which are extrapolated from a Gaussian smearing of 0.2 eV. Each energy had a search for lower electronic states. rev-vdW-DF2's also tested for a magnet, and the other methods have spin only where it found one. Wavenumbers are with the slab held still, so by the reduced mass the stretch of a bond to one of its atoms is too low, by up to about half where that atom is much the lighter. Reactants and products are each at their lowest found, and apart, from runs that aren't among those timed here. Free molecules and solids were relaxed in rev-vdW-DF2 too, in cells and meshes of their own, and each method has one cutoff for them and the slab. Atoms count as bonded within 1.22 times the sum of their covalent radii plus 0.1 Å, and hollows of different stacking aren't told apart.", "search": "The learned potential PET-MAD began 18 scans and 40 guesses with the bonds half made, and refined the lowest, which it also tried at 24 other places. Another learned potential climbed from 32 copies of the lowest tops. DFT tried 3 of the lowest paths, and a lower one may exist. Moves between sites and conformers are taken to be faster than the step. One calculator jumped between all these structures, which is the likely cause of any warning on its trajectory's energy.", "known_errors": ["Against 15 barriers of small molecules on Ru, Rh, Ir and NiAl, derived from measurements (three are those of functionals that match molecular beams, one of them RPBE), the mean absolute error was 0.41 eV (46% of the mean size) in rev-vdW-DF2, 0.50 (55%) in r²SCAN+rVV10, 0.35 (39%) in optB88-vdW and 0.16 (18%) in RPBE. On average rev-vdW-DF2 put the 7 from the gas 0.56 eV (77%) too low, the 5 splittings on the surface 0.29 eV (31%) too low and the 3 recombinations 0.28 eV (22%) too high. In rev-vdW-DF2, 29 differences between them of over 0.2 eV (0.87 on average) were 58% off, and 86% had the right sign. So rev-vdW-DF2 missed our pass mark (0.2 eV and 25%, with differences under 50% off and 85% right in sign). RPBE met it. Trends between faces are barely tested. No measured case had a halogen, a precursor or a large ligand, or was on Mo or a silicide.", "A random 162 steps were searched again on PET-MAD alone, about three times as hard and from another seed. In rev-vdW-DF2 its top was over 0.1 eV lower (about 14% of a typical barrier) in 24, and that much higher in 11. Only 10 of the lower ones were converged saddles that lead to the products, and those were at most 0.5 eV lower.", "As a test of the program alone, VASP made r²SCAN+rVV10 single points on the same structures for 1099 steps of smaller fragments without spin. Its barriers differed from our DFT code's by a mean 0.004 eV (0.6% of their mean size), and by at most 0.03."], "outcome": "The top is a saddle that was converged on DFT's forces, with a negative curvature along its mode. DFT relaxations from its two sides gave the structures before and after it. Those could stop at 0.05 eV/Å, so either may be a shelf and no true minimum.", "top_above_the_reactants_eV": {"rev-vdW-DF2": 0.42, "r²SCAN+rVV10": 0.4, "optB88-vdW": 0.52, "RPBE": 0.6, "range": "0.20 eV, 41% of their mean size (0.12 eV without RPBE)"}, "top_above_the_free_molecule_eV": {"rev-vdW-DF2": -2.52, "r²SCAN+rVV10": -2.93, "optB88-vdW": -2.36, "RPBE": -0.92, "range": "2.01 eV, 92% of their mean size (0.57 eV without RPBE)", "signs": "agree"}, "reaction_energy_eV": {"rev-vdW-DF2": -0.32, "r²SCAN+rVV10": -0.4, "optB88-vdW": -0.24, "RPBE": -0.09, "range": "0.31 eV, 118% of their mean size (0.16 eV without RPBE)", "signs": "agree"}, "rates": {"about": "By transition-state theory, at kT/h over the highest in free energy of the top and the two sides, with no tunnelling, diffusion or count of equivalent paths. Where two fragments meet, a constant is per site, and is to be multiplied by both coverages. The adsorbate's atoms vibrate harmonically on a rigid slab, with imaginary modes and those under 50 cm⁻¹ raised to that, which understates the entropy of what is loosely bound.", "°C": [200, 300, 400], "forward": {"rev-vdW-DF2_zero_point_change_to_the_top_eV": -0.16, "rev-vdW-DF2_prefactor_over_the_top_at_300_°C_per_s": "2.4e+12", "log10_rate_constant_per_s": {"rev-vdW-DF2": [9.5, 10.1, 10.5], "r²SCAN+rVV10": [9.8, 10.3, 10.6], "optB88-vdW": [8.5, 9.2, 9.7], "RPBE": [7.6, 8.5, 9.1], "range": [2.2, 1.8, 1.5], "range_without_RPBE": [1.3, 1.1, 0.9]}}, "backward": {"rev-vdW-DF2_zero_point_change_to_the_top_eV": -0.01, "rev-vdW-DF2_prefactor_over_the_top_at_300_°C_per_s": "6.9e+12", "log10_rate_constant_per_s": {"rev-vdW-DF2": [5.1, 6.4, 7.4], "r²SCAN+rVV10": [4.4, 5.9, 7.0], "optB88-vdW": [4.8, 6.3, 7.3], "RPBE": [5.6, 6.9, 7.8], "range": [1.2, 1.0, 0.8], "range_without_RPBE": [0.7, 0.5, 0.4]}}, "from_the_gas": {"about": "Of an ideal gas that is trapped at every collision, and then either leaves or takes this step, on 15 sites a nm².", "collisions_per_site_and_s_at_10_Pa": [9000.0, 8200.0, 7600.0], "log10_chance_per_collision": {"rev-vdW-DF2": [0.0, 0.0, 0.0], "r²SCAN+rVV10": [0.0, 0.0, 0.0], "optB88-vdW": [0.0, 0.0, 0.0], "RPBE": [0.0, 0.0, 0.0], "range": [0.0, 0.0, 0.0], "range_without_RPBE": [0.0, 0.0, 0.0]}}}, "in_rev-vdW-DF2": {"apart": {"chd*": "C to 1 Rh (×4)", "cyclo[CH2CHCHCHCHCH]*": "C to 1 Rh (×5)", "H*": "H to 2 Rh"}, "along_the_path": {"before": {"eV_against_the_top_on_the_structures_mesh": -0.42, "parting_C10–H11_Å": 1.11, "bonded": "C to 1 Rh (×4)"}, "top": {"eV_against_the_top_on_the_structures_mesh": 0.0, "parting_C10–H11_Å": 1.46, "bonded": "C to 1 Rh (×5); H to 2 Rh"}, "after": {"eV_against_the_top_on_the_structures_mesh": -0.3, "parting_C10–H11_Å": 2.7, "bonded": "C to 1 Rh (×5); H to 2 Rh"}}, "at_the_top": {"bonds_to_the_slab_Å": {"C1–Rh(s)": [2.28], "C3–Rh(s)": [2.17], "C5–Rh(s)": [2.14], "C10–Rh(s)": [2.31], "H11–Rh(s)": [1.81, 1.93], "C13–Rh(s)": [2.11]}, "own_bonds_Å": {"C1–C3": 1.46, "C3–C5": 1.43, "C5–C7": 1.51, "C7–C10": 1.52, "C1–C13": 1.42, "C10–C13": 1.46}, "bader_charge_e": -0.02, "bader_charges_e": {"C1": -0.07, "C3": -0.08, "C5": -0.08, "C7": 0.05, "C10": -0.06, "C13": -0.08}, "work_function_eV": {"clean": 5.15, "with_it": 4.2}, "d_band_centre_of_the_bonded_atoms_when_clean_eV": -1.69, "largest_move_of_a_slab_atom_Å": 0.18, "wavenumbers_cm-1": "646i 86 108 121 256 291 346 367 468 519 549 584 655 758 800 825 838 884 901 910 952 962 1047 1075 1100 1122 1156 1253 1300 1324 1357 1378 1391 1408 1444 2858 2886 3024 3040 3057 3068 3085", "structure_Å": "C1 0.00 0.00 2.15; H2 -0.87 -0.62 2.37; C3 1.31 -0.64 2.09; H4 1.36 -1.70 2.38; C5 2.50 0.14 2.03; H6 3.43 -0.31 2.37; C7 2.41 1.64 2.19; H8 3.17 2.15 1.56; H9 2.66 1.90 3.24; C10 1.04 2.21 1.89; H11 1.13 2.44 0.45; H12 0.94 3.29 2.07; C13 -0.12 1.41 2.27; H14 -1.03 1.87 2.66; Rh(s) -0.09 1.14 0.18; Rh(s) 2.07 -0.59 0.07; Rh(s) 1.39 2.88 -1.40"}}, "notes": ["No barrier was sought between the gas and its adsorbed state."], "run_times": ["a search for a fragment's poses with the learned potential PET-MAD (86 atoms): 1,695 s on 16 vCPUs (Intel Xeon).", "a search for a step's saddles with the learned potential PET-MAD (86 atoms): 1,171 s on 16 vCPUs (Intel Xeon).", "rev-vdW-DF2 search for a saddle and its ends in our DFT code, with the learned potential PET-MAD choosing the steps (86 atoms): 2,622 s on 16 vCPUs (Intel Xeon).", "rev-vdW-DF2 relaxation of a slab in our DFT code (72 atoms): 34 s on 16 vCPUs (AMD EPYC).", "rev-vdW-DF2 single point on a slab in our DFT code, with a search for lower electronic states, 3 runs (72 to 86 atoms): 25 to 1,274 s each on 16 vCPUs (AMD EPYC, Intel Xeon).", "r²SCAN+rVV10 single point on a slab in our DFT code, with a search for lower electronic states, 2 runs (72 to 86 atoms): 122 to 220 s each on 16 vCPUs (AMD EPYC, Intel Xeon).", "optB88-vdW single point on a slab in our DFT code, with a search for lower electronic states, 2 runs (72 to 86 atoms): 38 to 55 s each on 16 vCPUs (AMD EPYC).", "RPBE single point on a slab in our DFT code, with a search for lower electronic states, 2 runs (72 to 86 atoms): 29 to 55 s each on 16 vCPUs (AMD EPYC, Intel Xeon).", "searches for saddles and their ends with a learned potential, and not DFT (86 atoms): 7 s on one shared H100.", "rev-vdW-DF2 force constants of an adsorbate by finite differences in our DFT code, 3 runs (86 atoms): 549 to 1,183 s each on 16 vCPUs (AMD EPYC, Intel Xeon)."]}